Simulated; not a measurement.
{"formula": "CoPt8Cu2", "space_group": "C2/m", "property": "Bader charges", "method": {"name": "r²SCAN, with Bader's analysis of the density", "program": "our DFT code", "known_error": "In our tests on over 100 crystals, our DFT code's and VASP's mean charges of an element differed by 0.01 e in the median, and by about 0.3 e at most, in perchlorates, where our DFT code's match a calculation with all the electrons."}, "notes": ["Sites are numbered by element in the order of the structure's list, and are given only where an element's atoms differ by 0.05 e or more.", "A Bader charge is not an oxidation state: in a salt it's usually smaller, and in an alloy it also counts how the atoms share the space.", "Our own script averages the atoms' charges, and gives any maximum of the density on a bond between two like atoms of a non-metal or metalloid to those atoms.", "Electrons between the atoms, as in an electride, count as an atom's unless the density has a maximum there.", "The values leave out spin–orbit coupling.", "The remaining notes are on the crystal's structure and ground state.", "r²SCAN puts the magnetic metals Cr, Fe and Co too low in energy beside many of their compounds, so one that has been made can seem unstable, most of all where that element is among its competing phases.", "r²SCAN can give a metal moments that are too large, or that the real one lacks, and can choose the wrong order."], "structure": {"cell": {"a": 13.875, "b": 3.875, "c": 6.111, "beta": 105.51}, "sites": [["Co", "2a", 0, 0, 0], ["Pt", "4i", 0.0946, 0, 0.4474], ["Pt", "4i", 0.1811, 0, 0.9145], ["Pt", "4i", 0.3629, 0, 0.8137], ["Pt", "4i", 0.4524, 0, 0.2734], ["Cu", "4i", 0.2733, 0, 0.3669]], "relaxed_in": "r²SCAN", "starting_structure": "a calculated one from the Alexandria database"}, "values": {"mean_charges_e": {"Co": 0.77, "Pt": -0.2, "Cu": 0.42}, "charges_of_unlike_sites_e": {"Pt1": -0.21, "Pt2": -0.2, "Pt3": -0.23, "Pt4": -0.16}, "mean_basin_volumes_Å3": {"Co": 9.7, "Pt": 16.0, "Cu": 10.2}}, "ground_state": {"method": "r²SCAN", "program": "our DFT code", "energy_above_hull_meV_per_atom": 32, "magnetic_order": "ferromagnetic"}, "run_times": {"this_property": ["Our DFT code, r²SCAN single point with Bader charges (11 atoms, 640 k-points, spin-polarised): 90 s on 16 vCPUs (AMD EPYC)."]}}